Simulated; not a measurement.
{"formula": "FeRh5Pd2", "space_group": "I4/mmm", "property": "Bader charges", "method": {"name": "r²SCAN, with Bader's analysis of the density", "program": "our DFT code", "known_error": "In our tests on over 100 crystals, our DFT code's and VASP's mean charges of an element differed by 0.01 e in the median, and by about 0.3 e at most, in perchlorates, where our DFT code's match a calculation with all the electrons."}, "notes": ["Sites are numbered by element in the order of the structure's list, and are given only where an element's atoms differ by 0.05 e or more.", "A Bader charge is not an oxidation state: in a salt it's usually smaller, and in an alloy it also counts how the atoms share the space.", "Our own script averages the atoms' charges, and gives any maximum of the density on a bond between two like atoms of a non-metal or metalloid to those atoms.", "Electrons between the atoms, as in an electride, count as an atom's unless the density has a maximum there.", "The remaining notes are on the crystal's structure and ground state.", "r²SCAN puts the magnetic metals Cr, Fe and Co too low in energy beside many of their compounds, so one that has been made can seem unstable, most of all where that element is among its competing phases.", "r²SCAN can give a metal moments that are too large, or that the real one lacks, and can choose the wrong order."], "values": {"mean_charges_e": {"Fe": 0.81, "Rh": -0.13, "Pd": -0.08}, "charges_of_unlike_sites_e": {"Rh1": -0.18, "Rh2": -0.12}, "mean_basin_volumes_Å3": {"Fe": 9.7, "Rh": 14.5, "Pd": 14.4}}, "structure": {"cell": {"a": 3.808, "c": 15.355}, "sites": [["Fe", "2a", 0, 0, 0], ["Rh", "2b", 0, 0, 0.5], ["Rh", "8g", 0, 0.5, 0.1199], ["Pd", "4e", 0, 0, 0.2517]], "relaxed_in": "r²SCAN", "starting_structure": "a calculated one from the Alexandria database"}, "ground_state": {"method": "r²SCAN", "program": "our DFT code", "energy_above_hull_meV_per_atom": 61, "magnetic_order": "ferromagnetic"}, "run_times": {"this_property": ["Our DFT code, r²SCAN single point with Bader charges (8 atoms, 1,600 k-points, spin-polarised): 31 s on 16 vCPUs (AMD EPYC)."]}}